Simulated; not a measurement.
{"formula": "NaY(PO4)F", "space_group": "C2/m", "property": "point defect", "of": {"defect": "Na on Y's site"}, "method": {"name": "HSE06 supercell at one k-point, with the atoms held where r²SCAN left them after a search in PBEsol, and corrected for its size", "program": "VASP 6.6.1, with our DFT code for the band gap and the permittivities, and pydefect 0.10.1 for the correction", "known_error": "This sort of defect wasn't checked systematically, but donors' levels deeper than 0.1 eV were 0.3 eV from measured ones on average, and anion vacancies' 0.5 eV; it binds localised holes less deeply than our study in r²SCAN, by up to 2 eV in the widest gaps."}, "notes": ["Charges from 0 to −2 were calculated, in a supercell of 64 atoms whose images lie 9.5 Å apart. There, at one mean-value k-point, away from Γ, VASP relaxed eleven defect structures with PBEsol, and then, with r²SCAN, the best at each charge that the defect held. A relaxation stops, often at its first step in the second functional, once it is predicted to gain under 4 meV more in the first or 8 meV in the second, and that gain is counted. One that runs out of steps may have up to 50 meV left. The size correction (after Kumagai and Oba) uses a static permittivity of 8.4 to 12.1 by axis.", "Only the nearest neighbours are listed, so longer bonds may be left out.", "The remaining notes are on the crystal's structure and ground state.", "The gap in r²SCAN is typically 20 to 30% too narrow, by our tests."], "caution": "Some of these results are doubtful; see the notes after them.", "structure": {"cell": {"a": 8.916, "b": 6.936, "c": 6.472, "beta": 105.99}, "sites": [["Na", "4g", 0, 0.205, 0], ["Y", "4i", 0.2172, 0, 0.6175], ["P", "4i", 0.346, 0, 0.2233], ["O", "4i", 0.2411, 0, 0.992], ["O", "4i", 0.4821, 0, 0.7744], ["O", "8j", 0.1938, 0.3243, 0.6544], ["F", "4i", 0.0192, 0, 0.3096]], "relaxed_in": "r²SCAN", "starting_structure": "a calculated one from the Materials Project"}, "values": {"host_band_gap_eV": 7.52, "stable_charges": [0, -1, -2], "further_charges_may_be_stable": true, "transition_levels": [{"charges": "0/-1", "above_valence_band_eV": null, "below_conduction_band_eV": null}, {"charges": "-1/-2", "above_valence_band_eV": 1.42, "below_conduction_band_eV": 6.1}]}, "ground_state": {"method": "r²SCAN", "program": "our DFT code", "energy_above_hull_meV_per_atom": 2, "magnetic_order": "none"}, "notes_on_the_results": {"notes": ["VASP then ran HSE06 on two of the defect's structures and on the perfect cell, with the atoms held. Those are the states that were stable in r²SCAN or might become so, and the hybrid hasn't tested any other charge. The valence-band top is the perfect cell's highest level, moved by r²SCAN's step from its k-point to the true top, and the gap of 7.5 eV is HSE06's by our DFT code.", "As the Fermi level rises through the gap, the defect's charge goes from 0 to −1, then −2. (0/−1) isn't settled: at a charge of 0, a further hole may well be held like the one before it, but this method can't show by how much. (−1/−2) lies 1.42 eV above the valence-band top and 6.10 eV below the conduction-band bottom. It isn't known whether the defect can turn positive.", "Counting from the valence-band top, the study from r²SCAN's energies, in the same gap, has (0/−1) not settled; (−1/−2) at 2.43 eV. That study's energy at a charge of −1 isn't plain r²SCAN's, whose self-interaction tends to spread a carrier. The trapped hole's energy is taken from its orbital, as calculated in the same structure without that carrier.", "At a charge of −2, it has 2 F at 2.23 to 2.32 Å and 6 O at 2.32 to 2.58 Å, where Y had 2 F at 2.28 Å and 6 O at 2.28 to 2.45 Å. At a charge of −1, with one unpaired electron and 88% of the atoms' spin on two O, it has 2 F at 2.23 to 2.42 Å and 6 O at 2.31 to 2.62 Å, where Y had 2 F at 2.28 Å and 6 O at 2.28 to 2.45 Å, and lies 0.3 Å off the site.", "With self-interaction taken out, the study in r²SCAN traps a hole 2.43 eV from the valence-band top, at a charge of −1. Methods can differ by half an eV or more on such a carrier, even on one structure.", "HSE06 often makes so wide a gap too narrow, by a few tenths of an eV or, in the widest, by over 2 eV, so levels may lie further from one edge or both than is given, and one just inside the true gap may be missed."]}, "run_times": {"this_property": ["Our DFT code, r²SCAN single point (16 atoms, 48 k-points): 9 s on 4 vCPUs (Intel Xeon).", "Our DFT code, HSE06 single point with band energies (16 atoms, 30 k-points, bands at 2 k-points): 37 s on 16 vCPUs (Intel Xeon).", "Our DFT code, r²SCAN single point with band energies (16 atoms, 100 k-points, bands at 4 k-points): 13 s on 4 vCPUs (Intel Xeon).", "Our DFT code, r²SCAN DFPT Γ-point phonons, permittivity and Born charges with their ground state (16 atoms, 48 k-points, further k-points of its own for the field's response): 28 s on 16 vCPUs (AMD EPYC).", "pydefect, finite-size charge corrections, 17 runs: 2 to 4 s each on 4 vCPUs (Intel Xeon), summing to 39 s.", "Its runs, timed or not, include those on the perfect crystal, and the semilocal search for the defect's structures."]}}